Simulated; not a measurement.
{"formula": "La3SbP", "space_group": "Pnma", "property": "orbital make-up of the electronic states", "method": {"name": "r²SCAN+rVV10, with Löwdin's projections of the states", "program": "our DFT code", "known_error": "In our tests on 61 crystals, our DFT code and VASP agreed within 0.05 eV on a centre and 1 point on a share nine times in ten, but another choice of orbitals often changes a share by 10 to 60% of itself, and typically moves a centre by 0.1 eV, or by 0.3 for an early metal's d and 0.7 for a metal's p."}, "notes": ["Our DFT code projects the states on free atoms' orbitals, made orthogonal by Löwdin's method, and our own script averages over energy, so counts and shares are approximate.", "A shell's centre is the mean energy of the middle 80% of its filled states, over all its element's atoms, and its marks are the means around their 10% and 90% points. Its count includes its share of the bonds, so a formally empty shell has one too.", "Energies are from the Fermi level, and states are counted down to −12 eV, or −17 for La 5d, Sb 5s, Sb 5p and P 3p. A shell may have gaps between its marks, so its centre is a mean and needn't be a level. Weight in a distant band can pull a mark far out, and the centre too.", "Densities of states are of both spins, and are converged to about 5%, except beside narrow peaks and in dips. Those at the Fermi level are averaged over about 0.1 eV, so beside a steep edge they take in its tail.", "The rest of the states lies in shells that aren't named, such as most elements' outer s, or in no orbital, as between the atoms. Most metals' empty p shells aren't projected on, so their neighbours' counts and shares take in part of that weight.", "The d shell of La is wide enough to take in part of the neighbours' states, so its weight in the filled states and at the Fermi level can be too high.", "The f shell of La is empty in the free atom, so its count is mixed in from other states, and its weight in the filled states and at the Fermi level depends much on the projection.", "These states are calculated without spin–orbit coupling, which would split Sb 5p.", "The remaining notes are on the crystal's structure and ground state.", "r²SCAN+rVV10 can give a metal moments that are too large, or that the real one lacks, and can choose the wrong order."], "caution": "The crystal's structure or ground state is in some doubt; see the notes after the results.", "structure": {"cell": {"a": 8.823, "b": 4.417, "c": 15.713}, "sites": [["La", "4c", 0.0252, 0.25, 0.109], ["La", "4c", 0.1513, 0.25, 0.5167], ["La", "4c", 0.3088, 0.25, 0.7821], ["Sb", "4c", 0.4137, 0.25, 0.1771], ["P", "4c", 0.1759, 0.25, 0.9451]], "relaxed_in": "r²SCAN+rVV10", "starting_structure": "a calculated one from the Alexandria database"}, "values": {"filled_shells": {"La 5d": {"electrons_per_atom": 2.2, "centre_eV": -2.05, "lower_mark_eV": null, "upper_mark_eV": -0.3}, "La 4f": {"electrons_per_atom": 0.1, "centre_eV": -1.89, "lower_mark_eV": -4.8, "upper_mark_eV": -0.2}, "Sb 5s": {"electrons_per_atom": 1.5, "centre_eV": -9.29, "lower_mark_eV": -9.5, "upper_mark_eV": -9.0}, "Sb 5p": {"electrons_per_atom": 3.7, "centre_eV": -2.54, "lower_mark_eV": -3.5, "upper_mark_eV": -1.8}, "P 3p": {"electrons_per_atom": 3.6, "centre_eV": -2.86, "lower_mark_eV": -3.6, "upper_mark_eV": -2.2}}, "states_at_the_fermi_level_per_eV_per_atom": 0.51, "mean_states_per_eV_per_atom_in_ranges_from_the_fermi_level": {"−1.5 to 0 eV": 0.42, "−0.3 to 0 eV": 0.54, "0 to 0.3 eV": 0.77, "0 to 1.5 eV": 1.11}, "shares_at_the_fermi_level_percent": {"La 5d": 79, "La 4f": 8, "P 3p": 3, "Sb 5p": 2, "the rest": 8}, "states_at_the_fermi_level_per_eV_per_atom_of_its_element": {"La 5d": 0.68, "La 4f": 0.071, "Sb 5s": 0.005, "Sb 5p": 0.059, "P 3p": 0.068}}, "ground_state": {"method": "r²SCAN+rVV10", "program": "our DFT code", "energy_above_hull_meV_per_atom": 32, "magnetic_order": "ferromagnetic", "kind_of_order_is_decided_in_this_method": false}, "notes_on_the_results": {"notes": ["Part of La 5d lies far down, among the s bands, which pull its lower mark down to −6.3 eV, so that isn't given as a value.", "Within 1.5 eV of the Fermi level the density of states, per eV and atom and averaged over about 0.1 eV, is highest (2.45) at the upper end of that range. Within 1.5 eV of the Fermi level it is lowest (0.060) at −1.25 eV.", "The remaining notes are on the crystal's structure and ground state.", "The magnetic order is undecided, since a rougher run with opposed spins, which are slight within the atomic spheres, ended near or below parallel spins and wasn't followed up."]}, "run_times": {"this_property": ["Our DFT code, r²SCAN+rVV10 single point with density of states (20 atoms, 96 k-points, 600-point k-mesh for the density of states, spin-polarised): 4.5 min on 16 vCPUs (AMD EPYC)."]}}